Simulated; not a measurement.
{"formula": "Sc8RhCu2", "space_group": "C2/m", "property": "relaxed structure and formation energy", "method": {"name": "r²SCAN", "program": "dft", "known_error": "On alloys and other crystals with few anions or none in our tests, it missed measured formation enthalpies by 0.05 eV per atom and volumes by 1.5% on average. Its competing phases and elements may have used any of our builds. Put on one zero, their energies agreed within 0.13 meV per atom in nine of ten, but about one magnetic run in fifty ended in another state."}, "notes": ["A learned potential took the relaxation's first steps, and DFT finished it. No distortion of lower symmetry was looked for, except any that an order of spins or orbitals brings, so the crystal may be unstable against one.", "In our tests the cohesive energies of 22 transition metals missed by 0.4 eV per atom on average, and a compound carries its elements' errors in proportion.", "The states at the Fermi level are averaged over about 0.1 eV.", "A label such as Sc1 counts that element's sites, in the structure's order.", "The formation energy is relative to hcp Sc (ferromagnetic in r²SCAN, unlike the real metal; the moments lower that metal by about 40 meV per Sc atom), fcc Rh and fcc Cu.", "Our list of phases has no other structure of this formula, so none was compared."], "caution": "Some of these results are doubtful; see the notes after them.", "structure": {"cell": {"a": 15.849, "b": 4.752, "c": 6.254, "beta": 108.93}, "sites": [["Sc", "4i", 0.094, 0, 0.4477], ["Sc", "4i", 0.1689, 0, 0.9756], ["Sc", "4i", 0.3052, 0, 0.6909], ["Sc", "4i", 0.4696, 0, 0.2122], ["Rh", "2a", 0, 0, 0], ["Cu", "4i", 0.3184, 0, 0.293]], "relaxed_in": "r²SCAN", "before_relaxation": {"source": "a calculated one from the Alexandria database", "space_group": "C2/m", "cell": {"a": 15.925, "b": 4.755, "c": 6.292, "beta": 108.93}, "sites": [["Sc", "4i", 0.0945, 0, 0.448], ["Sc", "4i", 0.1686, 0, 0.9744], ["Sc", "4i", 0.3049, 0, 0.6915], ["Sc", "4i", 0.47, 0, 0.2118], ["Rh", "2a", 0, 0, 0], ["Cu", "4i", 0.3185, 0, 0.293]]}}, "values": {"formation_energy_eV_per_atom": -0.316, "energy_above_hull_meV_per_atom": 4, "cohesive_energy_eV_per_atom": 4.45, "band_gap_eV": 0.0, "states_at_fermi_level_per_eV_per_atom": 0.43, "unenhanced_sommerfeld_coefficient_mJ_per_K2_per_mol_of_atoms": 1.02, "density_g_per_cm3": 4.39, "volume_Å3_per_atom": 20.25, "magnetic_order": "antiferromagnetic", "kind_of_order_is_decided_in_this_method": false, "net_moment_μB_per_formula_unit": 0.0, "dimensions_of_bonding": 3, "is_polar": false, "nearest_neighbours_Å": {"Sc–Cu": 2.55, "Sc–Rh": 2.71}, "neighbours": {"Sc1": "1 Rh at 2.71 Å, 2 Cu at 2.96 Å and 10 Sc at 3.13 to 3.55 Å", "Sc2": "3 Cu (1 at 2.55 and 2 at 2.95 Å), 1 Rh at 2.73 Å and 9 Sc at 3.10 to 3.52 Å", "Sc3": "3 Cu (1 at 2.56 and 2 at 3.10 Å) and 10 Sc at 3.10 to 3.45 Å", "Sc4": "1 Cu at 2.60 Å, 2 Rh at 2.84 Å and 10 Sc at 3.10 to 3.55 Å", "Rh": "8 Sc (2 at 2.71, 2 at 2.73 and 4 at 2.84 Å) [cube]", "Cu": "9 Sc (3 at 2.55 to 2.60 and 6 at 2.95 to 3.10 Å)"}, "lowest_mixture_of_other_formulas": [{"formula": "Sc2Cu", "space_group": "Pnma", "share_of_atoms": 0.545, "formation_energy_eV_per_atom": -0.205, "structure_is_by_analogy": true}, {"formula": "Sc57Rh13", "space_group": "Pm-3", "share_of_atoms": 0.374, "formation_energy_eV_per_atom": -0.427, "structure_is_from": "the Materials Project"}, {"formula": "Sc11Rh4", "space_group": "Fm-3m", "share_of_atoms": 0.08, "formation_energy_eV_per_atom": -0.601, "structure_is_by_analogy": true}], "energy_above_that_mixture_meV_per_atom": 4}, "notes_on_the_results": {"notes": ["The hull is built from a list of measured and predicted phases of these elements, in the same method. Most of those were relaxed by a learned potential and then loosely by DFT, which in a few left the potential's cell as it was. Where a further search of such a phase's structure and magnetic order ended lower and lowers the hull, that result counts.", "The relaxed crystal is itself among the listed phases, one from Alexandria.", "The magnetic order is undecided, since the lowest states are too close to rank with confidence. Only some starts reach its moments, and DFT often gives such a metal moments that the real one lacks, so this one's may not be real."]}, "run_times": {"relaxation_and_ground_state": ["The learned potential PET-MAD, first guess at the structure, which DFT may not use (11 atoms): 13 s on 4 vCPUs (AMD EPYC).", "r²SCAN single point, 2 runs (11 atoms): 20 s (200 k-points, light settings) and 22 s (48 k-points, spin-polarised) on 4 vCPUs (AMD EPYC).", "r²SCAN single point, 21 runs: from 9 s (11 atoms, 240 k-points, spin-polarised, light settings) to 2.5 min (22 atoms, 128 k-points, spin-polarised, light settings) on 16 vCPUs (AMD EPYC), summing to 16 min.", "r²SCAN relaxation, 2 runs (11 atoms, 200 k-points): 21 s (5 steps) and 29 s (spin-polarised, 4 steps) on 16 vCPUs (AMD EPYC).", "r²SCAN single point with band energies (22 atoms, 225 k-points, bands at 178 k-points, spin-polarised): 2.1 min on 16 vCPUs (AMD EPYC).", "Together these used 5.1 vCPU-hours."]}}